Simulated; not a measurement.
{"formula": "Mn3(BO3)2", "space_group": "Pnnm", "property": "Bader charges", "method": {"name": "r²SCAN+U (U = 1.7 eV on Mn), with Bader's analysis of the density", "program": "our DFT code", "known_error": "In our tests on over 100 crystals, our DFT code's and VASP's mean charges of an element differed by 0.01 e in the median, and by about 0.3 e at most, in perchlorates, where our DFT code's match a calculation with all the electrons."}, "notes": ["A Bader charge is not an oxidation state: in a salt it's usually smaller, and in an alloy it also counts how the atoms share the space.", "Our own script averages the atoms' charges, and gives any maximum of the density on a bond between two like atoms of a non-metal or metalloid to those atoms.", "The remaining notes are on the crystal's structure and ground state.", "A non-collinear magnetic order, of which none was calculated, may be lower.", "In our tests on oxides of divalent Mn or Ni, the gap in r²SCAN with a U was mostly too narrow, by up to 1.8 eV.", "r²SCAN+U can choose the wrong magnetic order, or give one to a crystal that really has none."], "caution": "The crystal's structure or ground state is in some doubt; see the notes after the results.", "structure": {"cell": {"a": 4.653, "b": 5.694, "c": 8.73}, "sites": [["Mn", "2a", 0, 0, 0], ["Mn", "4f", 0, 0.5, 0.1885], ["B", "4g", 0.4614, 0.2575, 0], ["O", "4g", 0.253, 0.6817, 0], ["O", "8h", 0.1886, 0.7129, 0.3653]], "relaxed_in": "r²SCAN+U (U = 1.7 eV on Mn)", "starting_structure": "a measured one from the Crystallography Open Database"}, "values": {"mean_charges_e": {"Mn": 1.56, "B": 2.4, "O": -1.58}, "mean_basin_volumes_Å3": {"Mn": 10.4, "B": 1.4, "O": 13.6}}, "ground_state": {"method": "r²SCAN+U", "program": "our DFT code", "energy_above_hull_meV_per_atom": 0, "magnetic_order": "antiferromagnetic", "kind_of_order_is_decided_in_this_method": false}, "notes_on_the_results": {"notes": ["The remaining notes are on the crystal's structure and ground state.", "The magnetic order is undecided, since the lowest states are too close to rank with confidence.", "The gap depends on the order: in r²SCAN+U and on the same k-points, another state, with a net moment of 5.0 μB per formula unit, has a gap that is 0.17 eV narrower."]}, "run_times": {"this_property": ["Our DFT code, r²SCAN+U single point with Bader charges (22 atoms, 192 k-points, spin-polarised): 64 s on 16 vCPUs (AMD EPYC)."]}}